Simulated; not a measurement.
{"formula": "Zr3GeB", "space_group": "Cmcm", "property": "optical response and colour of a metal", "method": {"name": "r²SCAN", "program": "dft", "known_error": "In our tests on 21 metals, its reflectance near 633 nm missed the measured one by 4 percentage points in the median, but by 19 to 28 in copper, TiN and AuAl₂, and in an earlier test by 38 in VN."}, "notes": ["The spectrum is that of independent particles, without local fields or spin–orbit coupling. The free electrons' damping isn't calculated, but taken as 0.1 eV. The transitions between bands are smeared by 0.1 eV, and their lifetimes, which would smooth peaks and dips, are left out.", "A reflectance is a flat surface's at normal incidence, and the colour is that of its mirror reflection in daylight. They and ε are means over polarisations. The film is free-standing and has that mean ε, and the sunlight is AM1.5G. The sphere is far smaller than the wavelength, and a value for a range is a mean over photon energy.", "The lowest plasmon is taken as the first energy at which ε₁ rises through zero with an ε₂ under 2, or under 5 if that zero is sharp. The strongest peak of energy loss can lie far higher. Over 8 eV ε₁ often grazes zero, so the plasmon can be many eV wide, and another zero could have counted. Its energy hasn't been tested against measurement."], "values": {"unscreened_plasma_energy_of_free_electrons_eV": 3.01, "least_unscreened_plasma_energy_over_polarisations_eV": 2.36, "polarisation_of_plasmon_and_onset": "along a", "lowest_plasmon_eV": 17.51, "interband_onset_eV": null, "reflectance_percent": {"450 nm": 42, "550 nm": 43, "633 nm": 50, "650 nm": 50}, "permittivity_at_633_nm": {"ε1": 1.8, "ε2": 16}, "interband_ε2": {"0.5 eV": 42, "0.75 eV": 31, "1 eV": 24, "1.25 eV": 23, "1.5 eV": 21, "2 eV": 15, "3 eV": 14, "5 eV": 9.7}, "colour_CIELAB": {"L*": 72, "a*": 4, "b*": 3, "C*": 5}, "sunlight_absorbed_by_an_opaque_piece_percent": 49, "daylight_through_a_10_nm_film_percent": 32, "width_of_hyperbolic_range_eV": 0.0, "absorption_of_a_small_sphere_in_water_um2_per_um3": {"400 to 700 nm": 15, "700 to 1350 nm": 5.9}, "mean_interband_ε2_from_800_to_2500_nm": 27}, "structure": {"cell": {"a": 3.645, "b": 11.016, "c": 9.12}, "sites": [["Zr", "4c", 0, 0.0581, 0.25], ["Zr", "8f", 0, 0.3634, 0.0504], ["Ge", "4c", 0, 0.7554, 0.25], ["B", "4a", 0, 0, 0]], "relaxed_in": "r²SCAN", "starting_structure": "a calculated one from the Open Quantum Materials Database"}, "ground_state": {"method": "r²SCAN", "program": "dft", "energy_above_hull_meV_per_atom": 85, "magnetic_order": "none"}, "notes_on_the_results": {"notes": ["The free electrons' plasma energy is 3.01 eV (3.9 along a, 2.4 along b and 2.5 along c). The plasmon is given for light polarised along a, where the crystal conducts best. That polarisation's ε₁ first rises through zero at 1.11 eV, but with an ε₂ of 14 that is too damped to count as a plasmon. The lowest zero that is sharp, or has little loss, is the plasmon at 17.51 eV.", "For light polarised along a, the ε₂ of the transitions between bands is already over 1 at 0.3 eV, the lowest energy that is looked at, so no onset is given. A clear window, in which it stays under 1 just above the plasmon, is looked for only where the plasmon lies under 5 eV.", "At 633 nm, by axis, ε is 8.2 + 16i along a, −1.6 + 17i along b and −1.2 + 15i along c. Depending on the polarisation, it reflects 45% along a, 53% along b and 51% along c, a contrast of 7 points by the unrounded values.", "The absorption of a small sphere of it in water has no strong, clear peak between 0.5 and 5 eV, but rises to 47 μm² per μm³ by 5 eV. The sphere's plasmon needs ε₁ near −3.5 and a small ε₂.", "From 6.13 eV to 6.65 eV, ε₁ is negative for one polarisation and positive for another, and that is the widest of several such stretches. But to count as hyperbolic it has to be larger in size than ε₂ in both, and no such range is 0.05 eV wide. Within that stretch it comes nearest at 6.28 eV, where ε is −2.6 + 9.7i along a, −1.4 + 9.1i along b and 1.0 + 8.0i along c."]}, "run_times": {"this_property": ["r²SCAN single point with independent-particle optics (10 atoms, 324 k-points, 139 bands, k·p interpolation between the k-points): 2.4 min on 4 vCPUs (Intel Xeon)."]}}